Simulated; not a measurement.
{"formula": "SiSeS", "space_group": "Ima2", "property": "large polarons", "method": {"name": "r²SCAN+rVV10, by Fröhlich's model and Feynman's solution of it, from the band masses, the Born charges and the vibrations at Γ, with the response to a field in r²SCAN", "program": "dft", "known_error": "In our tests on six simple semiconductors and halides, the electrons' coupling lay within 20% of the value that follows from measurements in five (listed by Devreese, arXiv:cond-mat/0004497) and was half of it in CuCl (whose measured phonon we took from memory), and holes, edges of d or f bands and compounds of Pb, Bi or Po weren't tested."}, "notes": ["Spin–orbit coupling is left out. Where an edge is made of the levels of Se, other than s levels, it can change that carrier's mass severalfold, and the other values change with the mass.", "Masses are in electron masses, at the polar phonons' energy from each band edge, and α is the Fröhlich coupling. The model leaves out short-range forces, which can trap a carrier whatever its α.", "Here k is in the reciprocal vectors of the cell that is given.", "The remaining notes are on the crystal's structure and ground state.", "The gap in r²SCAN+rVV10 is typically 20 to 30% too narrow, by our tests."], "structure": {"cell": {"a": 5.672, "b": 5.731, "c": 9.7}, "sites": [["Si", "4a", 0, 0, 0], ["Se", "4b", 0.25, 0.2289, 0.1238], ["S", "4b", 0.25, 0.6974, 0.383]], "relaxed_in": "r²SCAN+rVV10", "starting_structure": "a calculated one from the Open Quantum Materials Database"}, "values": {"electron_frohlich_coupling": 0.717, "electron_polaron_binding_meV": 44, "electron_polaron_mass_m_e": 0.95, "hole_frohlich_coupling": 0.88, "hole_polaron_binding_meV": 53, "hole_polaron_mass_m_e": 2.4, "mean_longitudinal_polar_phonon_meV": 59}, "ground_state": {"method": "r²SCAN+rVV10", "program": "dft", "energy_above_hull_meV_per_atom": 15, "magnetic_order": "none"}, "notes_on_the_results": {"notes": ["ε∞ is 4.32 and ε₀ is 5.51, and 1/ε∞ − 1/ε₀, as a mean over directions, is 0.0433. The longitudinal polar modes that screen most lie between 46 and 68 meV.", "Electrons, at the zone-boundary point k = (0, 0, 1): the conductivity mass is 0.82, and α uses ⟨√m⟩² = 0.99. Summed over the polar modes, α is 0.72, and with a mean phonon of 60 meV the length √(ħ/2mω) is 8.0 Å. The polaron is bound by 43.7 meV, and its mass is 0.95. With the band's anisotropy, the coupling adds to the polaron's mass, to first order, as α = 0.83 would in a round band. By direction and band, the masses run from about 0.51 to 3.5 or more, so one mass stands for them only roughly.", "Holes, at a point near k = (0, 0.57, 0): the conductivity mass is 2.0, and α uses ⟨√m⟩² = 2.0. Summed over the polar modes, α is 0.88, and with a mean phonon of 59 meV the length √(ħ/2mω) is 5.7 Å. That is only a few atomic spacings, so the model's values are rough. The polaron is bound by 52.6 meV, and its mass is 2.4. With the band's anisotropy, the coupling adds to the polaron's mass, to first order, as α = 1.07 would in a round band. By direction and band, the masses run from about 1.2 to 6.4 or more, so one mass stands for them only roughly.", "Each band within 0.12 eV of an edge is calculated out to 0.4 Å⁻¹ from it, and interpolated smoothly between the calculated directions. The conductivity mass is from the carriers' mean squared speed in those bands, by Boltzmann's weights. Their kT is set to two fifths of the phonons' energy, so that a parabolic band's current would be carried at that energy.", "For the coupling and the range of masses, a band is taken as a parabola in each direction, which understates α and the polaron's mass where it flattens further out. Where it doesn't reach the phonons' energy, the parabola is fitted where it comes nearest to that, and is rough. In the coupling, a split-off band counts by its Boltzmann factor at 300 K, or is left out if it's over 0.04 eV away and flat in some direction. A polaron's mass is the conductivity mass times the factor that Feynman's whole solution gives for the ellipsoid that best fits its band."]}, "run_times": {"this_property": ["r²SCAN+rVV10 finite-difference Γ-point phonons with their ground state (6 atoms, 5×5×5 k-mesh): 29 s on 16 vCPUs (AMD EPYC).", "r²SCAN DFPT permittivity and Born charges with their ground state (6 atoms, 5×5×5 k-mesh, further k-points of its own for the field's response): 8 s on 16 vCPUs (AMD EPYC).", "r²SCAN+rVV10 single point with band energies, 3 runs (6 atoms, 72 k-points): from 7 s (bands at 1 k-point) to 16 s (bands at 99 k-points) on 4 vCPUs (AMD EPYC), summing to 35 s.", "Together these used 12 vCPU-minutes."]}}